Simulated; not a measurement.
{"material": "amorphous SiO₂/largely crystalline HfO₂ with an oxide layer of 75% Mo and 25% Sc", "family": "dipole layers between amorphous silica and largely crystalline hafnia", "design": {"dopant": "Sc", "codopant": "Mo", "share": 75}, "added_cations_1e14_per_cm2": {"Mo": 5.44, "Sc": 1.81}, "method": "Learned potentials made this structure. NEP89 quenched the two films, and PET-MAD relaxed them, and then, with every mass set to 25 u, melted the middle of the stack at 5000 K, held it at 3200 K for 4.5 ps, cooled it to 1400 K in 9 ps and then to 100 K, and relaxed it. r²SCAN at 500 eV (PAW, Γ point, dipole correction) then relaxed it for up to 12 steps, towards 0.12 eV/Å. Atoms tagged 0 stayed where the potentials put them, and those tagged 2 moved as one body. The undoped stacks' and crystalline oxides' values were calculated beforehand in the DFT code, with the same PAW files. A threshold shift is the vacuum step of a blank, which is the same stack with a layer of HfO₂, less this stack's.", "check_against_measurements": "This method missed its check: for six elements, differences between mean shifts were 0.32 V off, where 0.25 was allowed and predicting no change gives 0.44. That supports a large change's direction, and not its size. The other quantities are unchecked. No measured shift was compared for Mo. Measured with Sc alone, in other stacks: −0.05 V for a whole film of its oxide, with fixed charge taken out (Adachi et al., ECS Transactions 11(4), 157, 2007).", "limits": "There is no silicon channel, gate metal or fixed charge, and the layer was put at the interface by hand. The potentials have no explicit long-range electrostatics. PET-MAD's energies favour large dipoles more than r²SCAN's do, so it probably exaggerates differences between layers. The slab's free faces can set its gap. The melt's height is fixed by an assumed volume for each oxide, which the added thickness mostly repeats.", "note": "This is one small glass. Its step scatters from glass to glass by 0.6 to 1.2 V, depending on the layer, so only the mean of many is a prediction. A state's shares are as the DFT code divides it among the atoms, and another division would give other shares.", "zero_of_the_shifts": "The blank only adds HfO₂ to HfO₂, which should shift nothing, yet its vacuum step lies 0.26 ± 0.05 V from that of the stack with no layer, for an unknown cause. So the zero of these shifts is unsure by about that much, and those from the blank were mostly more negative than the measured ones. This layer's mean shift is negative from the blank and positive from the stack with no layer, so the calculation doesn't show which way it moves a threshold.", "threshold_shift_of_all_cells_V": {"mean": -0.142, "standard_error": 0.07, "cells": 127, "mean_from_the_stack_with_no_layer": 0.121}, "r2SCAN": {"vacuum_step_hafnia_less_silica_eV": -0.68, "slab_gap_eV": 2.04, "highest_filled_state_shares": {"Si": 0.0, "O": 0.95, "Hf": 0.05, "Mo": 0.0, "Sc": 0.0}, "lowest_empty_state_shares": {"Si": 0.02, "O": 0.4, "Hf": 0.01, "Mo": 0.58, "Sc": 0.0}, "threshold_shift_V": -0.947, "largest_force_left_eV_per_angstrom": 0.074, "dopants": {"Mo": {"effective_coordination_number": 3.99, "oxygen_bond_angstrom": 1.787, "share_of_its_oxygens_on_Si": 0.19, "share_of_its_oxygens_on_Hf": 0.54}, "Sc": {"effective_coordination_number": 4.56, "oxygen_bond_angstrom": 2.077, "share_of_its_oxygens_on_Si": 0.2, "share_of_its_oxygens_on_Hf": 0.8}}, "Si_O_Si_bridges": 44, "oxygens_on_one_Si": 8, "O_O_bonds": 0}, "structure_from_the_learned_potentials": {"cell_angstrom": [10.5, 10.5, 30.0], "elements": "Si Si O O Si O O Si O Si Si Si O O O O Si Si O O O O Si O O O O O Si O Si O O O O O Si O Si O Si O O O O O O O O O Si O Si Si Si Si O Si O O O O O Si Si O O O O O O Si O O O O O O Hf O O O O O Hf O O Hf O Hf O O Hf O O O Hf Hf O Hf Hf O O Hf O O O O Hf Hf O Hf Hf Hf O O O O Hf O O O O O O O Hf O Hf Hf O O Hf O O O O Hf Hf Hf O Hf O O O O O O O O Mo Sc Mo O O Mo O Mo O O O O Mo Sc O O O O O O O Mo O", "tags": "10011110111001011101001010100101101010011100011111101000111000010011101011221221211222222111112112122221121222212121111222111111212221212121112211111111111111111111111111111", "positions_angstrom": [[3.615, 5.387, 12.805], [10.06, 7.42, 6.143], [2.42, 7.739, 7.282], [3.583, 7.913, 9.532], [7.04, 2.024, 11.787], [0.698, 3.523, 9.276], [6.481, 5.035, 10.182], [6.4, 3.985, 6.69], [2.609, 4.206, 13.204], [2.689, 2.754, 13.91], [5.68, 1.674, 14.403], [7.18, 6.887, 5.837], [9.618, 8.591, 7.195], [7.616, 5.87, 15.152], [2.889, 2.609, 8.206], [0.704, 9.356, 9.605], [10.228, 3.605, 10.553], [7.851, 4.788, 9.382], [6.654, 5.325, 5.747], [10.391, 4.993, 11.389], [2.307, 5.9, 5.486], [6.117, 7.909, 5.106], [5.328, 4.152, 10.84], [0.992, 3.598, 6.68], [4.07, 4.236, 9.86], [8.722, 7.001, 5.277], [10.183, 7.707, 11.386], [6.251, 1.048, 8.254], [8.091, 9.01, 7.56], [5.017, 4.74, 12.309], [3.432, 8.661, 8.132], [1.989, 0.931, 10.429], [10.176, 10.404, 17.66], [0.709, 1.144, 8.127], [8.728, 3.547, 9.936], [4.889, 4.062, 7.259], [9.39, 6.293, 11.354], [2.571, 5.163, 7.96], [4.986, 8.916, 5.731], [2.205, 8.596, 11.641], [1.556, 0.132, 9.067], [9.928, 1.639, 15.361], [0.806, 8.001, 5.239], [0.138, 6.085, 6.904], [6.625, 2.439, 6.109], [4.453, 9.846, 13.234], [7.732, 1.056, 10.672], [8.482, 6.249, 12.727], [7.895, 3.152, 12.479], [8.669, 6.141, 9.86], [3.35, 7.617, 11.079], [2.778, 10.134, 8.125], [0.676, 8.945, 11.19], [1.266, 2.675, 8.015], [3.678, 4.028, 8.326], [6.469, 0.862, 6.629], [2.94, 6.14, 11.533], [1.082, 1.175, 11.774], [2.023, 1.598, 13.001], [7.447, 4.266, 7.889], [7.717, 10.283, 6.573], [4.834, 8.659, 7.338], [3.55, 8.438, 5.045], [6.854, 0.259, 9.558], [1.484, 5.181, 6.734], [7.299, 7.582, 7.323], [0.012, 2.35, 11.521], [7.788, 9.527, 9.061], [6.364, 1.072, 12.984], [5.354, 0.035, 5.704], [4.89, 7.825, 11.656], [2.321, 7.546, 5.667], [10.308, 5.602, 17.096], [4.655, 6.63, 16.877], [3.611, 4.35, 24.904], [6.056, 7.845, 24.952], [7.72, 0.822, 21.262], [6.376, 6.093, 23.14], [7.493, 0.845, 23.42], [7.631, 4.494, 21.293], [3.655, 6.09, 22.943], [10.491, 1.982, 19.932], [10.123, 4.319, 14.569], [8.91, 9.592, 22.943], [7.494, 4.344, 23.426], [8.864, 7.845, 24.9], [3.61, 0.846, 24.895], [2.245, 7.842, 23.421], [6.051, 0.84, 24.945], [1.165, 3.987, 19.512], [5.333, 8.772, 20.696], [4.584, 9.864, 18.265], [8.986, 6.216, 20.858], [2.15, 5.838, 19.241], [8.858, 0.847, 24.896], [10.246, 7.466, 14.657], [1.457, 7.793, 19.362], [10.158, 6.093, 24.529], [2.69, 7.773, 21.073], [2.245, 4.344, 23.426], [4.91, 9.591, 24.523], [6.375, 2.595, 23.137], [1.13, 9.594, 23.142], [8.134, 7.74, 14.498], [2.564, 2.453, 19.236], [6.055, 4.34, 24.955], [8.56, 9.628, 15.306], [8.904, 2.598, 22.943], [4.907, 6.091, 24.531], [2.241, 0.845, 23.424], [3.654, 2.601, 22.945], [7.089, 9.52, 20.558], [7.496, 7.842, 23.425], [3.767, 2.389, 20.872], [1.126, 6.092, 23.134], [2.019, 9.76, 19.401], [0.292, 10.27, 12.054], [10.326, 7.54, 20.241], [6.41, 4.744, 19.637], [8.862, 4.35, 24.901], [3.658, 9.59, 22.939], [1.124, 2.593, 23.134], [2.461, 0.867, 21.398], [3.983, 6.46, 13.948], [2.335, 4.215, 21.242], [7.76, 7.816, 21.339], [1.175, 0.997, 18.688], [7.996, 6.018, 19.112], [10.157, 9.592, 24.53], [3.653, 5.871, 20.779], [0.806, 7.841, 24.951], [0.801, 0.845, 24.953], [4.907, 2.593, 24.53], [5.402, 0.414, 15.399], [0.805, 4.341, 24.951], [5.148, 6.298, 19.689], [3.614, 7.844, 24.894], [3.68, 9.784, 20.776], [10.156, 2.594, 24.528], [6.948, 2.707, 17.193], [4.86, 4.069, 20.76], [8.166, 5.691, 17.113], [6.381, 9.592, 23.132], [8.904, 6.095, 22.943], [7.38, 2.87, 19.187], [6.099, 8.032, 15.005], [8.522, 7.7, 16.7], [6.684, 2.761, 15.054], [0.63, 2.984, 17.648], [6.428, 4.646, 17.55], [4.462, 7.504, 15.459], [8.221, 4.411, 13.913], [5.686, 9.385, 12.192], [5.618, 10.189, 10.5], [5.001, 1.928, 17.434], [8.598, 9.775, 17.121], [10.064, 4.533, 20.439], [0.614, 6.904, 16.125], [7.832, 9.217, 18.723], [2.145, 6.322, 15.677], [4.924, 0.867, 20.527], [2.509, 0.766, 17.01], [4.232, 0.369, 16.926], [8.706, 2.574, 20.749], [8.691, 3.693, 16.64], [1.845, 2.931, 15.279], [7.251, 8.853, 12.838], [4.236, 2.364, 14.132], [1.006, 8.125, 17.367], [5.754, 2.611, 10.984], [3.633, 9.01, 15.887], [0.045, 3.111, 15.864], [7.617, 0.747, 17.15]]}, "structure_after_r2SCAN": {"cell_angstrom": [10.5, 10.5, 30.0], "elements": "Si Si O O Si O O Si O Si Si Si O O O O Si Si O O O O Si O O O O O Si O Si O O O O O Si O Si O Si O O O O O O O O O Si O Si Si Si Si O Si O O O O O Si Si O O O O O O Si O O O O O O Hf O O O O O Hf O O Hf O Hf O O Hf O O O Hf Hf O Hf Hf O O Hf O O O O Hf Hf O Hf Hf Hf O O O O Hf O O O O O O O Hf O Hf Hf O O Hf O O O O Hf Hf Hf O Hf O O O O O O O O Mo Sc Mo O O Mo O Mo O O O O Mo Sc O O O O O O O Mo O", "tags": "10011110111001011101001010100101101010011100011111101000111000010011101011221221211222222111112112122221121222212121111222111111212221212121112211111111111111111111111111111", "positions_angstrom": [[3.59, 5.307, 12.808], [10.06, 7.42, 6.143], [2.42, 7.739, 7.282], [3.55, 7.879, 9.518], [6.976, 1.941, 11.767], [0.708, 3.526, 9.279], [6.471, 4.942, 10.201], [6.4, 3.985, 6.69], [2.59, 4.131, 13.233], [2.666, 2.675, 13.935], [5.638, 1.544, 14.382], [7.18, 6.887, 5.837], [9.618, 8.591, 7.195], [7.59, 5.668, 15.202], [2.889, 2.609, 8.206], [0.689, 9.33, 9.593], [10.225, 3.575, 10.553], [7.842, 4.746, 9.398], [6.654, 5.325, 5.747], [10.369, 4.955, 11.4], [2.307, 5.9, 5.486], [6.117, 7.909, 5.106], [5.302, 4.078, 10.844], [0.992, 3.598, 6.68], [4.053, 4.225, 9.86], [8.722, 7.001, 5.277], [10.13, 7.672, 11.392], [6.251, 1.048, 8.254], [8.091, 9.01, 7.56], [4.987, 4.649, 12.314], [3.432, 8.661, 8.132], [1.985, 0.894, 10.432], [10.126, 10.066, 17.801], [0.709, 1.144, 8.127], [8.734, 3.504, 9.917], [4.889, 4.062, 7.259], [9.35, 6.243, 11.397], [2.571, 5.163, 7.96], [4.986, 8.916, 5.731], [2.161, 8.513, 11.625], [1.542, 0.114, 9.066], [10.014, 1.359, 15.481], [0.806, 8.001, 5.239], [0.138, 6.085, 6.904], [6.625, 2.439, 6.109], [4.336, 9.772, 13.195], [7.707, 1.009, 10.657], [8.447, 6.162, 12.764], [7.833, 3.068, 12.446], [8.632, 6.102, 9.898], [3.314, 7.546, 11.062], [2.778, 10.134, 8.125], [0.639, 8.894, 11.177], [1.266, 2.675, 8.015], [3.678, 4.028, 8.326], [6.469, 0.862, 6.629], [2.918, 6.068, 11.536], [1.065, 1.127, 11.772], [1.995, 1.536, 13.009], [7.447, 4.266, 7.889], [7.717, 10.283, 6.573], [4.834, 8.659, 7.338], [3.55, 8.438, 5.045], [6.822, 0.215, 9.553], [1.484, 5.181, 6.734], [7.299, 7.582, 7.323], [0.003, 2.305, 11.499], [7.778, 9.504, 9.056], [6.3, 0.958, 12.942], [5.354, 0.035, 5.704], [4.85, 7.766, 11.624], [2.321, 7.546, 5.667], [10.278, 5.334, 17.004], [4.352, 6.448, 16.949], [3.529, 3.991, 24.963], [5.974, 7.485, 25.01], [7.631, 0.492, 21.319], [6.294, 5.733, 23.198], [7.411, 0.485, 23.478], [7.531, 4.158, 21.339], [3.573, 5.73, 23.002], [10.445, 1.673, 19.974], [10.053, 3.992, 14.567], [8.828, 9.233, 23.001], [7.411, 3.984, 23.484], [8.782, 7.486, 24.959], [3.528, 0.486, 24.953], [2.162, 7.482, 23.48], [5.969, 0.481, 25.003], [1.077, 3.599, 19.636], [5.182, 8.35, 20.696], [4.731, 9.615, 18.114], [8.892, 5.894, 20.916], [2.071, 5.46, 19.318], [8.775, 0.487, 24.955], [10.149, 7.334, 14.678], [1.402, 7.396, 19.392], [10.076, 5.733, 24.587], [2.568, 7.392, 21.155], [2.162, 3.984, 23.484], [4.827, 9.231, 24.582], [6.293, 2.235, 23.196], [1.048, 9.234, 23.2], [8.054, 7.558, 14.566], [2.531, 2.101, 19.308], [5.973, 3.98, 25.014], [8.458, 9.399, 15.414], [8.821, 2.238, 23.002], [4.825, 5.732, 24.59], [2.159, 0.485, 23.483], [3.572, 2.241, 23.004], [6.908, 9.205, 20.631], [7.414, 7.483, 23.484], [3.74, 2.0, 20.936], [1.043, 5.733, 23.193], [2.021, 9.362, 19.441], [0.273, 10.224, 12.038], [10.236, 7.172, 20.201], [6.335, 4.417, 19.657], [8.78, 3.991, 24.96], [3.575, 9.231, 22.998], [1.042, 2.234, 23.193], [2.362, 0.521, 21.43], [4.006, 6.38, 13.936], [2.275, 3.835, 21.324], [7.654, 7.495, 21.381], [1.188, 0.619, 18.807], [7.935, 5.689, 19.166], [10.074, 9.232, 24.589], [3.573, 5.49, 20.835], [0.724, 7.481, 25.01], [0.718, 0.485, 25.012], [4.824, 2.234, 24.589], [5.353, 0.268, 15.34], [0.722, 3.981, 25.01], [5.035, 5.928, 19.71], [3.531, 7.484, 24.952], [3.562, 9.373, 20.899], [10.073, 2.234, 24.587], [6.934, 2.45, 17.204], [4.79, 3.695, 20.781], [8.13, 5.438, 17.163], [6.298, 9.232, 23.19], [8.821, 5.735, 23.002], [7.312, 2.564, 19.203], [6.066, 7.813, 15.27], [8.535, 7.452, 16.826], [6.689, 2.581, 15.042], [0.604, 2.749, 17.712], [6.387, 4.386, 17.558], [4.373, 7.339, 15.522], [8.176, 4.207, 13.975], [5.613, 9.328, 12.205], [5.602, 10.119, 10.482], [4.945, 1.735, 17.425], [8.531, 9.499, 17.239], [9.98, 4.204, 20.539], [0.553, 6.689, 16.09], [7.686, 8.964, 18.796], [2.042, 6.129, 15.508], [4.871, 0.433, 20.628], [2.466, 0.484, 17.118], [4.208, 0.171, 16.896], [8.621, 2.24, 20.8], [8.671, 3.442, 16.694], [1.861, 2.796, 15.329], [7.085, 8.718, 12.974], [4.221, 2.282, 14.123], [1.034, 7.804, 17.4], [5.687, 2.524, 10.965], [3.534, 8.864, 15.811], [0.053, 2.873, 15.936], [7.616, 0.522, 17.223]]}, "run_times": ["melt and quench of 2 cells with the learned potential PET-MAD, 64 runs (173 atoms): 3,276 to 6,754 s each on 4 vCPUs (AMD EPYC).", "r²SCAN relaxation, 128 runs (173 atoms): 110 to 1,056 s each on 16 vCPUs (AMD EPYC, Intel Xeon).", "HSE06 single point, 4 runs (173 atoms): 512 to 878 s each on 16 vCPUs (AMD EPYC, Intel Xeon)."]}